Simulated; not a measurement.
{"formula": "Sr2CeF8", "space_group": "I-42m", "property": "spin–orbit splittings at the band edges", "method": {"name": "r²SCAN with spin–orbit coupling", "program": "dft", "known_error": "In our tests on 11 semiconductors with no atom heavier than tellurium, r²SCAN's split-off energies were typically 5% under the measured ones (in Carrier and Wei, arXiv:cond-mat/0403409), while its gaps are usually too narrow, and its spin splittings have had only one test against measurement (Sakano et al., arXiv:1205.3005)."}, "notes": ["The bands, and so the gap, were made self-consistent with spin–orbit coupling, with no atom moved.", "Coordinates of k are in the reciprocal axes of the conventional cell.", "The remaining notes are on the crystal's structure and ground state.", "The gap of a halide in r²SCAN is typically 25 to 35% too narrow, by our tests."], "structure": {"cell": {"a": 5.554, "c": 12.02}, "sites": [["Sr", "4e", 0, 0, 0.3289], ["Ce", "2a", 0, 0, 0], ["F", "8i", 0.1782, 0.1782, 0.1639], ["F", "8i", 0.2359, 0.2359, 0.4491]], "relaxed_in": "r²SCAN", "starting_structure": "a calculated one, made by putting other elements into a structure from the Materials Project or the Crystallography Open Database and relaxing it with the learned potential PET-OMat"}, "values": {"r²SCAN_gap_without_the_coupling_eV": 3.13, "r²SCAN_gap_with_the_coupling_eV": 3.01, "valence_top_at": "near k = (0.25, 0.25, 0)", "conduction_bottom_at": "near k = (0.25, 0.25, 0)", "valence_spin_splitting_meV": 1, "conduction_spin_splitting_meV": 8}, "ground_state": {"method": "r²SCAN", "program": "dft", "energy_above_hull_meV_per_atom": 64, "magnetic_order": "none"}, "notes_on_the_results": {"notes": ["Without the coupling, neither edge is a threefold level that lies clear of the other bands, so no split-off energy is given.", "Spins at the valence edge: the band's two branches lie 1.3 meV apart. The edge is a valley away from the k-points at which time reversal makes them meet, so it has no linear coefficient.", "Spins at the conduction edge: the band's two branches lie 8.4 meV apart. The edge is a valley away from the k-points at which time reversal makes them meet, so it has no linear coefficient."]}, "run_times": {"this_property": ["r²SCAN+SOC single point with band energies (11 atoms, 75 k-points, with a search for the band edges over many further k-points): 44 s on 16 vCPUs (Intel Xeon)."]}}